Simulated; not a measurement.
{"formula": "Hf3AlN", "space_group": "Cmcm", "property": "Bader charges", "method": {"name": "r²SCAN, with Bader's analysis of the density", "program": "our DFT code", "known_error": "In our tests on over 100 crystals, our DFT code's and VASP's mean charges of an element differed by 0.01 e in the median, and by about 0.3 e at most, in perchlorates, where our DFT code's match a calculation with all the electrons."}, "notes": ["Sites are numbered by element in the order of the structure's list, and are given only where an element's atoms differ by 0.05 e or more.", "A Bader charge is not an oxidation state: in a salt it's usually smaller, and in an alloy it also counts how the atoms share the space.", "Our own script averages the atoms' charges, and gives any maximum of the density on a bond between two like atoms of a non-metal or metalloid to those atoms.", "Electrons between the atoms, as in an electride, count as an atom's unless the density has a maximum there.", "The values leave out spin–orbit coupling."], "structure": {"cell": {"a": 3.308, "b": 11.345, "c": 8.857}, "sites": [["Hf", "4c", 0, 0.0434, 0.25], ["Hf", "8f", 0, 0.3714, 0.0421], ["Al", "4c", 0, 0.7469, 0.25], ["N", "4a", 0, 0, 0]], "relaxed_in": "r²SCAN", "starting_structure": "a calculated one from the Materials Project"}, "values": {"mean_charges_e": {"Hf": 1.14, "Al": -1.42, "N": -2.0}, "charges_of_unlike_sites_e": {"Hf1": 1.02, "Hf2": 1.2}, "mean_basin_volumes_Å3": {"Hf": 16.2, "Al": 22.7, "N": 11.9}}, "ground_state": {"method": "r²SCAN", "program": "our DFT code", "energy_above_hull_meV_per_atom": 0, "magnetic_order": "none"}, "run_times": {"this_property": ["Our DFT code, r²SCAN single point with Bader charges (10 atoms, 600 k-points): 37 s on 4 vCPUs (Intel Xeon)."]}}